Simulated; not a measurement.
{"formula": "SmNiSi2", "space_group": "Cmcm", "property": "relaxed structure and formation energy", "method": {"name": "r²SCAN", "program": "our DFT code", "known_error": "On compounds of trivalent lanthanides with 4f in the core in our tests, it missed measured volumes by 1.5% and five formation enthalpies by 0.1 eV per atom on average. Its competing phases and elements may have used one too. Put on one zero, their energies agreed within 0.13 meV per atom in nine of ten, but about one magnetic run in fifty ended in another state."}, "notes": ["A learned potential took the relaxation's first steps, and DFT finished it. No distortion of lower symmetry was looked for, except any that an order of spins or orbitals brings, so the crystal may be unstable against one.", "The hull is built from a list of measured and predicted phases of these elements, in the same method. Most of those were relaxed by a learned potential and then loosely by DFT, which in a few left the potential's cell as it was.", "The states at the Fermi level are averaged over about 0.1 eV.", "A label such as Si1 counts that element's sites, in the structure's order.", "Our list of phases has no other structure of this formula, so none was compared.", "Sm is calculated as trivalent, with its 4f electrons held in the core, so their moment and levels are left out. Its PAW file is pslibrary's, regenerated with an added f projector that was set by agreement with VASP.", "Holding 4f in the core leaves false steps in formation energy from one lanthanide to the next. The energy above the hull mostly cancels these steps. A frozen 4f shell overstates the lanthanides' contraction. In our r²SCAN tests against measured cells, insulators' volumes were typically 2% too large with Pr or Nd and 1 to 2% too small with Dy to Tm, against 0.5% too large with Y, La or Lu."], "values": {"formation_energy_eV_per_atom": -0.878, "energy_above_hull_meV_per_atom": 0, "band_gap_eV": 0.0, "states_at_fermi_level_per_eV_per_atom": 0.38, "unenhanced_sommerfeld_coefficient_mJ_per_K2_per_mol_of_atoms": 0.89, "density_g_per_cm3": 6.59, "volume_Å3_per_atom": 16.71, "magnetic_order_without_4f_moments": "none", "dimensions_of_bonding": 3, "is_polar": false, "nearest_neighbours_Å": {"Ni–Si": 2.28, "Sm–Si": 3.06}, "neighbours": {"Sm": "10 Si at 3.06 to 3.16 Å and 4 Ni at 3.10 Å", "Ni": "5 Si (1 at 2.28, 2 at 2.31 and 2 at 2.33 Å) and 4 Sm at 3.10 Å", "Si1": "1 Ni at 2.28 Å, 2 Si at 2.41 Å and 6 Sm (4 at 3.06 and 2 at 3.16 Å)", "Si2": "4 Ni (2 at 2.31 and 2 at 2.33 Å), 4 Si at 2.86 Å and 4 Sm (2 at 3.08 and 2 at 3.11 Å)"}, "shortest_distances_of_other_pairs_Å": {"Ni–Ni": 3.66}, "lowest_mixture_of_other_formulas": [{"formula": "Sm2Ni3Si5", "space_group": "Ibam", "share_of_atoms": 0.625, "formation_energy_eV_per_atom": -0.81, "structure_is_from": "the Materials Project"}, {"formula": "Sm2NiSi3", "space_group": "Fmmm", "share_of_atoms": 0.375, "formation_energy_eV_per_atom": -0.907, "structure_is_from": "Alexandria"}], "energy_above_that_mixture_meV_per_atom": -32}, "structure": {"cell": {"a": 4.077, "b": 16.348, "c": 4.01}, "sites": [["Sm", "4c", 0, 0.1068, 0.25], ["Ni", "4c", 0, 0.3197, 0.25], ["Si", "4c", 0, 0.4592, 0.25], ["Si", "4c", 0, 0.7501, 0.25]], "relaxed_in": "r²SCAN", "before_relaxation": {"source": "a calculated one from the Materials Project", "space_group": "Cmcm", "cell": {"a": 4.088, "b": 16.346, "c": 4.01}, "sites": [["Sm", "4c", 0, 0.1064, 0.25], ["Ni", "4c", 0, 0.3197, 0.25], ["Si", "4c", 0, 0.4592, 0.25], ["Si", "4c", 0, 0.7502, 0.25]]}}, "notes_on_the_results": {"notes": ["The formation energy is relative to rhombohedral Sm, ferromagnetic fcc Ni and diamond Si.", "The relaxed crystal is itself among the listed phases, one from the Materials Project, and the Materials Project or the COD lists a sample in its space group.", "No lower state came from starting with parallel or opposed spins."]}, "run_times": {"relaxation_and_ground_state": ["The learned potential PET-OMat, first guess at the structure, which DFT may not use (8 atoms): 9 s on 4 vCPUs (AMD EPYC).", "Our DFT code, r²SCAN single point, 8 runs (8 atoms): from 10 s (64 k-points, spin-polarised) to 21 s (280 k-points, spin-polarised, light settings) on 4 vCPUs (AMD EPYC), summing to 1.8 min.", "Our DFT code, r²SCAN single point, 4 runs (16 atoms, spin-polarised, light settings): from 9 s (140 k-points) to 16 s (144 k-points) on 16 vCPUs (AMD EPYC), summing to 51 s.", "Our DFT code, r²SCAN relaxation, 2 runs (8 atoms): 7 s (270 k-points, 5 steps) and 9 s (630 k-points, 4 steps) on 16 vCPUs (AMD EPYC).", "Our DFT code, r²SCAN single point with band energies (8 atoms, 320 k-points, bands at 286 k-points): 10 s on 16 vCPUs (AMD EPYC).", "Together these used 28 vCPU-minutes."]}}